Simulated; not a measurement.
{"film": "amorphous InGaZnO₄ of low density (5.53 g/cm³)", "defect": "one H in an oxygen vacancy", "method": "Plane-wave PAW DFT in VASP 6.6.1, with the potentials In_d, Ga_d_GW, Zn, O and H, at 450 eV, in a periodic amorphous cell of about 72 metal atoms, made self-consistent at the one k-point (¼, ¼, ¼). Each run begins with a rough one in PBEsol, which in a charged cell gives a BRMIX warning, as it starts from neutral atoms. Every run is a single point at a structure that r²SCAN relaxed in our DFT code, in a cell that a learned potential had quenched. A defect's structure is a minimum from a search about one site. It needn't be the lowest there, nor its charge the stable one. The cell has one defect for about 100 O, and a uniform background cancels any charge. Its O are matched to the perfect film's by the least movement, which also names any vacant site, and a distance from the defect is from the nearest of that site and its H. r²SCAN and LAK are meta-GGAs, and HSE06 is a screened hybrid. A shift is a core electron's binding energy, as XPS sees it, less its element's mean in the perfect cell. An initial-state shift has no hole, and is that of the depth of r²SCAN's 1s level, for the metals too. A shift with the hole comes from the cost in total energy of taking an electron from one atom's O 1s, In 3d, Ga 2p or Zn 2p shell and out of the cell, while the valence electrons relax, without spin, and the atoms and the other core electrons are held. That cost less the 1s level's depth is set against its mean over eight O, or two atoms of that metal, drawn at random from the perfect cell, and the difference is added to the initial-state shift. A defect's cell is aligned with the perfect one on the levels of the half of the atoms that lie furthest from the defect. The atoms described are any hydroxyl's O, the nearest metal to any H on metal and, where electrons are trapped, the nearby metal or pair of metals whose spheres gain most s electrons in r²SCAN. Beside an H, those must also match the metals that hold the electrons in our DFT code. If that leaves no O or no metal, the most changed one is added, which is that within 4 Å whose 1s level the defect moves most, up or down. In, Ga and Zn count as bonded to O within 2.65, 2.35 and 2.5 Å, and to H within 2.45, 2.2 and 2.25, and H to O within 1.3.", "film's_making": "The film is modelled by 8 cubic, periodic and stoichiometric cells of 168 atoms, with no surface and no hydrogen of their own. A learned potential cooled each from a melt, at 10 K/ps from 1,900 to 700 K, in a swollen box that it then released, which left it less dense, with wider voids. r²SCAN relaxed the cells to zero pressure, though a cube keeps a shear stress of about 1 GPa, and aged them: it put a vacancy (neutral, and +2) or a proton at each O, or a hydride beside each metal atom, relaxed, undid that and relaxed again, and kept any form that was over 0.04 eV lower with no O–O or metal–metal bond. A wider search can still find lower ones. A sputtered or ALD film isn't made so, and its structure may differ.", "known_errors": "An initial-state shift can have the wrong sign beside a defect: in our first 450 or so defects, r²SCAN's hole added 0.4 to 1.0 eV at a hydroxyl, and took 0.3 to 1.0 eV from a metal with trapped electrons, 0.2 ± 0.1 from a hydride's metal and 0.1 ± 0.2 from an O beside a vacancy. Beside a charged defect that was alone, with no free carriers, the shifts would be roughly 0.2 eV higher for each positive charge and lower for each negative one, which can be 100% of them, and that isn't added. The few drawn atoms leave the zero of the shifts with a hole unsure by about 0.04 eV, or 8% of a shift of 0.5 eV. In five defects' cells, a cutoff of 600 eV or four k-points moved r²SCAN's shifts by at most 0.01 eV, or 2% of their mean size. Between gases, such shifts were within about 5% of those of PySCF with all electrons, though each metal had only two or three gases. No larger cell was tried, and no second code has repeated a film.", "lab_check": "Against hydroxyls' measured O 1s shifts in eight crystalline hydroxides and oxyhydroxides, r²SCAN's were 14% (0.16 eV) off on average, mostly too small, which passes our bar of 25%. LAK's and HSE06's were 12% off. In amorphous InGaZnO₄, ZnGa₂O₄ and ZnAl₂O₄, seven separations of O 1s from a metal's line, less the same in that metal's own oxide, were 92% (0.23 eV) off in r²SCAN, which misses that bar, though the sources themselves scatter by 0.1 to 0.3 eV. The shifts of metal–metal bonds in GaSe and InSe had the right sign and were 33% too small, but are too few for a test. No shift at a vacancy or a hydride was checked.", "series": "XPS shifts: single H atoms in oxygen vacancies in amorphous InGaZnO₄ of low density (5.53 g/cm³)", "cell": {"name": "cell 2, site 116", "atoms_with_no_defect": "In24 Ga24 Zn24 O96", "side_Å": 12.94, "film's_density_g/cm³": 5.53}, "charge": "+1", "hydrogen_is": "H on metal", "metals_about_the_vacant_site_in_the_perfect_film": "In2GaZn", "atoms_within_4_Å_of_the_defect_or_described_below,_by_their_numbers_in_this_cell,_xyz_in_Å": "the vacant site: 0.30 -0.19 -0.12; H 167: 0.00 0.00 0.00; Ga 27: 0.37 0.17 1.60; In 19: 1.21 1.72 -0.86; O 113: 0.98 1.93 1.38; In 10: 2.43 -1.66 0.09; O 107: 1.78 -0.96 1.91; O 121: 2.94 0.42 -0.58; O 80: -0.83 -0.05 2.96; O 88: -1.33 -2.59 1.02; O 112: 2.39 -1.71 -1.99; O 143: 0.53 1.38 -2.94; O 103: -0.41 3.21 -0.86; O 159: 1.33 -3.46 0.27; Zn 54: -2.41 -1.39 2.12; O 147: -2.40 1.28 -2.21; Zn 64: -2.43 -0.66 -2.47; Zn 69: -0.54 3.40 1.09; O 82: -2.04 -2.38 -1.87; Ga 33: -0.01 -3.69 1.59; O 85: -1.99 2.65 2.15", "about_this_form": ["The film doesn't go back once this defect is undone, so its changes include a lasting rearrangement."], "atoms": [{"line": "O 1s of atom 88", "is": "the most changed O within 4 Å", "neighbours_(and_how_many_O_each_metal_has)": "Ga at 1.81 Å (4 O), Zn at 1.95 Å (5 O), In at 2.16 Å (5 O)", "from_the_defect_Å": 3.08, "in_the_perfect_film": "Ga at 1.85 Å (4 O), Zn at 1.99 Å (5 O), Zn at 2.06 Å (3 O), In at 2.28 Å (5 O)", "moved_from_there_Å": 0.06, "initial-state_shift_in_r²SCAN_eV": -0.65, "of_which_the_change_from_the_perfect_film_eV": -0.85, "shift_with_the_hole_eV": {"r²SCAN": -0.64, "LAK": -0.66, "HSE06": -0.67}}, {"line": "Ga 2p of atom 27", "is": "the nearest metal to an H on metal", "neighbours": "O at 1.83, 1.84 and 1.88 Å; H at 1.65 Å; nearest metal In at 3.02 Å", "from_the_defect_Å": 1.65, "in_the_perfect_film": "O at 1.83, 1.84, 1.84 and 1.90 Å; nearest metal In at 3.04 Å", "moved_from_there_Å": 0.18, "initial-state_shift_in_r²SCAN_eV": 0.09, "of_which_the_change_from_the_perfect_film_eV": 0.14, "shift_with_the_hole_eV": {"r²SCAN": -0.03, "LAK": -0.05, "HSE06": -0.04}}], "other_atoms_within_4_Å": {"columns": "the atom (and its neighbours), its distance from the defect in Å, its initial-state shift in r²SCAN, and the change in that from the perfect film, in eV", "rows": ["In 19 (5 O and 1 H, was 6 O) 2.24 0.58 0.39", "O 113 (In2GaZn) 2.57 0.05 0.07", "In 10 (5 O, was 6 O) 2.59 -0.15 0.07", "O 107 (InGaZn) 2.63 -0.10 0.10", "O 121 (In3Ga) 2.75 0.15 0.22", "O 80 (InGa2Zn) 3.08 0.07 -0.11", "O 112 (In2Ga) 3.19 -0.05 0.06", "O 143 (InGaZn2) 3.23 0.22 0.17", "O 103 (InGaZn) 3.35 -0.06 0.19", "O 159 (InGa2) 3.45 0.10 -0.27", "Zn 54 (5 O) 3.50 -0.84 -0.30", "O 147 (GaZn2, was Ga2Zn) 3.50 -0.40 0.37", "Zn 64 (4 O, was 3 O) 3.53 0.22 -0.83", "Zn 69 (5 O) 3.61 -0.38 0.08", "O 82 (InZn2) 3.65 -0.26 -0.31", "Ga 33 (4 O) 3.91 -0.29 -0.44", "O 85 (InGaZn2) 3.96 -0.56 0.01"]}, "initial-state_shifts_in_r²SCAN_of_the_cell's_95_O": {"mean_change_from_the_perfect_film_of_the_12_within_4_Å_eV": -0.03, "greatest_eV": {"here": 0.87, "at_the_same_sites_in_the_perfect_film": 0.8}, "number_over_+0.8_eV": {"here": 2, "at_the_same_sites_in_the_perfect_film": 1}}, "rough_addition_to_the_shifts_beside_the_defect_if_it_were_alone,_with_no_background_or_free_carriers,_as_a_point_charge_in_the_film's_calculated_static_permittivity_eV": 0.23, "mean_seconds_for_one_hole_on_16_vCPUs,_with_the_last_two_starting_from_r²SCAN's_orbitals": {"the start in PBEsol": 250, "r²SCAN": 430, "LAK": 436, "HSE06": 2883}, "run_times": ["r²SCAN ground state, with core levels and field gradients, in VASP, 2 runs (168 atoms): 1,130 to 1,280 s each on 16 vCPUs (Intel Xeon).", "single points with a core hole in r²SCAN, then LAK, then HSE06, in VASP, 2 runs (168 atoms): 3,759 to 4,242 s each on 16 vCPUs (AMD EPYC).", "LAK ground state, with core levels and field gradients, in VASP (168 atoms): 957 s on 16 vCPUs (AMD EPYC).", "HSE06 ground state, with core levels and field gradients, in VASP (168 atoms): 4,015 s on 16 vCPUs (AMD EPYC)."]}